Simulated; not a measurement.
{"formula": "RbCuGa2Br8", "space_group": "P-3", "property": "orbital make-up of the electronic states", "method": {"name": "r²SCAN+rVV10, with Löwdin's projections of the states", "program": "our DFT code", "known_error": "In our tests on 61 crystals, our DFT code and VASP agreed within 0.05 eV on a centre and 1 point on a share nine times in ten, but another choice of orbitals often changes a share by 10 to 60% of itself, and typically moves a centre by 0.1 eV, or by 0.3 for an early metal's d and 0.7 for a metal's p."}, "notes": ["Our DFT code projects the states on free atoms' orbitals, made orthogonal by Löwdin's method, and our own script averages over energy, so counts and shares are approximate.", "A shell's centre is the mean energy of the middle 80% of its filled states, over all its element's atoms, and its marks are the means around their 10% and 90% points. Its count includes its share of the bonds, so a formally empty shell has one too.", "Energies are from the valence-band top, and states are counted down to −12 eV, or −17 for Rb 4p, Ga 4s, Ga 4p and Br 4p. A shell may have gaps between its marks, so its centre is a mean and needn't be a level. Weight in a distant band can pull a mark far out, and the centre too.", "The shares of the highest filled and the lowest empty state are means over any states that are degenerate with them. Those within 0.3 eV can differ, since a flatter band nearby can outweigh that state.", "The rest of the states lies in shells that aren't named, such as most elements' outer s, or in no orbital, as between the atoms. At the lowest empty state it is so large that the named shells are a poor description. Most metals' empty p shells aren't projected on, so their neighbours' counts and shares take in part of that weight.", "These states are calculated without spin–orbit coupling, which would split Br 4p and Rb 4p.", "The remaining notes are on the crystal's structure and ground state.", "r²SCAN binds monovalent Cu in halides too weakly against divalent Cu and the metal, by 0.3 to 0.5 eV for each Cu atom in our tests against measurement. So it makes the real CuCl, CuBr and CuI unstable, and halides with less Cu too stable.", "r²SCAN+rVV10 puts Cu's and Ag's filled d levels too high, so such a compound's gap is typically 1 to 2 eV too narrow, and can close."], "values": {"filled_shells": {"Rb 4p": {"electrons_per_atom": 6.0, "centre_eV": -10.9, "lower_mark_eV": -10.9, "upper_mark_eV": -10.9}, "Cu 3d": {"electrons_per_atom": 9.9, "centre_eV": -0.58, "lower_mark_eV": -2.2, "upper_mark_eV": 0.0}, "Ga 4s": {"electrons_per_atom": 1.0, "centre_eV": -8.66, "lower_mark_eV": -16.0, "upper_mark_eV": -6.3}, "Ga 4p": {"electrons_per_atom": 1.6, "centre_eV": null, "lower_mark_eV": null, "upper_mark_eV": -3.3}, "Br 4p": {"electrons_per_atom": 5.4, "centre_eV": -3.19, "lower_mark_eV": -5.3, "upper_mark_eV": -2.0}}, "shares_within_0.3_eV_of_the_valence_band_top_percent": {"Cu 3d": 75, "Br 4p": 21, "Ga 4p": 1, "Ga 4s": 1, "the rest": 2}, "shares_within_0.3_eV_of_the_conduction_band_bottom_percent": {"Ga 4s": 33, "Br 4p": 31, "the rest": 36}, "shares_of_the_highest_filled_state_percent": {"Cu 3d": 73, "Br 4p": 25, "Ga 4s": 1, "the rest": 2}, "shares_of_the_lowest_empty_state_percent": {"Ga 4s": 32, "Br 4p": 27, "the rest": 41}}, "structure": {"cell": {"a": 6.591, "c": 9.33}, "sites": [["Rb", "1a", 0, 0, 0], ["Cu", "1b", 0, 0, 0.5], ["Ga", "2d", "1/3", "2/3", 0.2559], ["Br", "2d", "1/3", "2/3", 0.0053], ["Br", "6g", -0.0024, 0.3223, 0.3318]], "relaxed_in": "r²SCAN+rVV10", "starting_structure": "a calculated one from the Alexandria database"}, "ground_state": {"method": "r²SCAN+rVV10", "program": "our DFT code", "energy_above_hull_meV_per_atom": 23, "magnetic_order": "none"}, "notes_on_the_results": {"notes": ["Part of Ga 4p lies far down, among the s bands, which pull its lower mark down to −15.9 eV, and can pull its centre too, which comes out at −7.73 eV, so neither is given as a value.", "The highest energy at which Rb 4p holds most of the states is −10.88 eV, and the next band begins 3.50 eV above that."]}, "run_times": {"this_property": ["Our DFT code, r²SCAN+rVV10 single point with density of states (12 atoms, 75 k-points, 600-point k-mesh for the density of states): 18 s on 16 vCPUs (Intel Xeon)."]}}